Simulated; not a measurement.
{"formula": "Ca3Co4P4", "space_group": "I-43m", "property": "plasma frequency and Fermi velocity", "method": {"name": "r²SCAN", "program": "The DFT code and BoltzTraP2 26.3.1", "known_error": "In our tests on 28 metals, its plasma frequencies missed the measured ones by 13% in the median and were mostly too high, most of all in the magnets Fe and FeSn, at 1.7 and 2.6 times the measured."}, "notes": ["BoltzTraP2 interpolated the bands from 56 irreducible k-points. The sums over the Fermi surface are at 300 K, without spin–orbit coupling. The plasma frequency is Drude's, unscreened. All electrons are taken to have one mean free path λ, which isn't calculated. Correlations that make electrons heavier are left out.", "These are the figures of the magnetic order that is given, and can change much with that order.", "The remaining notes are on the crystal's structure and ground state.", "r²SCAN puts the magnetic metals Cr, Fe and Co too low in energy beside many of their compounds, so one that has been made can seem unstable, most of all where that element is among its competing phases.", "r²SCAN can give a metal moments that are too large, or that the real one lacks, and can choose the wrong order."], "caution": "The crystal's structure or ground state is in some doubt; see the notes after the results.", "values": {"plasma_frequency_eV": 2.27, "rms_fermi_velocity_1e5_m_per_s": 3.21, "resistivity_times_mean_free_path_1e-16_ohm_m2": 31.8, "spin_polarisation_of_current_percent": 98}, "structure": {"cell": {"a": 6.967}, "sites": [["Ca", "6b", 0, 0.5, 0.5], ["Co", "8c", 0.1343, 0.1343, 0.1343], ["P", "8c", 0.315, 0.315, 0.315]], "relaxed_in": "r²SCAN", "starting_structure": "a calculated one from the Alexandria database"}, "ground_state": {"method": "r²SCAN", "program": "dft", "energy_above_hull_meV_per_atom": 42, "magnetic_order": "ferromagnetic", "kind_of_order_is_decided_in_this_method": false}, "notes_on_the_results": {"notes": ["The mean plasma frequency is 2.26 eV for the majority spin and 0.22 eV for the minority spin, which add in squares. In these sums the two spins have 0.28 and 0.02 states per eV and atom, with root-mean-square velocities of 3.28 and 1.38 × 10⁵ m/s. With one relaxation time, the current's spin polarisation is 98%, in favour of the majority spin.", "The remaining notes are on the crystal's structure and ground state.", "The magnetic order is undecided, since the lowest states are too close to rank with confidence."]}, "run_times": {"this_property": ["r²SCAN single point with band energies, 3 runs (11 atoms, 8×8×8 k-mesh, spin-polarised): from 13 s (bands at 29 k-points) to 45 s (bands at 320 k-points) on 16 vCPUs (AMD EPYC), summing to 76 s.", "BoltzTraP2, band interpolation and Boltzmann transport, 2 runs (11 atoms, 9 bands): 4 s (29 irreducible k-points) and 5 s (56 irreducible k-points) on 4 vCPUs (AMD EPYC).", "Together these used 21 vCPU-minutes."]}}